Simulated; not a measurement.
{"formula": "Hf2Cu2Be15", "space_group": "R-3m", "property": "plasma frequency and Fermi velocity", "method": {"name": "r²SCAN", "program": "The DFT code and BoltzTraP2 26.3.1", "known_error": "In our tests on 28 metals, its plasma frequencies missed the measured ones by 13% in the median and were mostly too high, most of all in the magnets Fe and FeSn, at 1.7 and 2.6 times the measured."}, "notes": ["BoltzTraP2 interpolated the bands from 978 irreducible k-points. The sums over the Fermi surface are at 300 K, without spin–orbit coupling. The plasma frequency is Drude's, unscreened. All electrons are taken to have one mean free path λ, which isn't calculated. Correlations that make electrons heavier are left out."], "structure": {"cell": {"a": 7.566, "c": 11.067}, "sites": [["Hf", "6c", 0, 0, 0.3439], ["Cu", "6c", 0, 0, 0.1049], ["Be", "9d", 0.5, 0, 0.5], ["Be", "18f", 0.2884, 0, 0], ["Be", "18h", 0.1653, 0.8347, 0.4907]], "relaxed_in": "r²SCAN", "starting_structure": "a calculated one from the Open Quantum Materials Database"}, "values": {"plasma_frequency_eV": 4.49, "rms_fermi_velocity_1e5_m_per_s": 6.29, "resistivity_times_mean_free_path_1e-16_ohm_m2": 15.9, "lowest_plasma_frequency_eV": 4.37, "highest_plasma_frequency_eV": 4.55, "resistivity_times_mean_free_path_along_best_axis_1e-16_ohm_m2": 15.5, "resistivity_times_mean_free_path_along_worst_axis_1e-16_ohm_m2": 16.8}, "ground_state": {"method": "r²SCAN", "program": "dft", "energy_above_hull_meV_per_atom": 3, "magnetic_order": "none"}, "notes_on_the_results": {"notes": ["The plasma frequency is 4.55 eV in the ab plane and 4.37 along c, with a root mean square of 4.49. On their own k-mesh, these sums have 0.19 states per eV and atom at the Fermi level.", "The resistivity times λ is 15.5 × 10⁻¹⁶ Ω m² in the ab plane and 16.8 along c, with a harmonic mean of 15.9."]}, "run_times": {"this_property": ["r²SCAN single point with band energies, 7 runs (19 atoms, 7×7×7 k-mesh): from 4 s (bands at 58 k-points) to 14 s (bands at 978 k-points) on 16 vCPUs (AMD EPYC), summing to 63 s.", "BoltzTraP2, band interpolation and Boltzmann transport, 4 runs (19 atoms, 4 bands): from 5 s (322 irreducible k-points) to 8 s (978 irreducible k-points) on 4 vCPUs (Intel Xeon), summing to 26 s.", "Together these used 19 vCPU-minutes."]}}